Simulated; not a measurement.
{"formula": "RbMn2Cl5", "space_group": "Cmcm", "property": "magnetic ground state among collinear orders", "method": {"name": "r²SCAN+U+rVV10 (U = 1.7 eV on Mn)", "program": "dft", "known_error": "On oxides and halides with a U in our tests, it told rightly whether a magnet has a net moment or is an antiferromagnet in 158 of 184, missed measured ordered moments by 0.3 μB on average, and gave an order to 10 of 11 that really have none. Its competing phases and elements may have used any of our builds. Put on one zero, their energies agreed within 0.13 meV per atom in nine of ten, but about one magnetic run in fifty ended in another state."}, "notes": ["The moments are spins alone, and a site's is that within a sphere whose radius is about 0.4 of its atom's shortest bond.", "A label such as Cl3 counts that element's sites, in the structure's order.", "In our tests on five chlorides and bromides, the gap in r²SCAN with a U was up to 1.5 eV too narrow."], "caution": "Some of these results are doubtful; see the notes after them.", "values": {"magnetic_order": "antiferromagnetic", "kind_of_order_is_decided_in_this_method": true, "net_moment_μB_per_formula_unit": 0.0, "site_moments_μB": {"Mn": [4.45, -4.45], "Cl3": [0.05, -0.05]}, "list_of_orders": [{"order": "the ground state's order (spins opposed in none of the Mn–Mn pairs at 3.73 Å, half at 3.87 Å, all at 4.92 Å and all at 5.29 Å)", "energy_meV_per_magnetic_atom": -13.5}, {"order": "spins opposed in all of the Mn–Mn pairs at 3.73 Å, half at 3.87 Å, all at 4.92 Å and all at 5.29 Å", "energy_meV_per_magnetic_atom": -10.2}, {"order": "spins opposed in none of the Mn–Mn pairs at 3.73 Å, half at 3.87 Å, none at 4.92 Å and all at 5.29 Å", "energy_meV_per_magnetic_atom": -9.8}, {"order": "spins opposed in all of the Mn–Mn pairs at 3.73 Å, half at 3.87 Å, none at 4.92 Å and all at 5.29 Å", "energy_meV_per_magnetic_atom": -7.0}, {"order": "parallel spins", "energy_meV_per_magnetic_atom": 0}]}, "structure": {"cell": {"a": 5.289, "b": 11.675, "c": 12.788}, "sites": [["Rb", "4c", 0, 0.0045, 0.25], ["Mn", "8f", 0, 0.3532, 0.0578], ["Cl", "4c", 0, 0.2887, 0.25], ["Cl", "8f", 0, 0.1614, 0.5349], ["Cl", "8f", 0, 0.4459, 0.6183]], "relaxed_in": "r²SCAN+U+rVV10 (U = 1.7 eV on Mn)", "starting_structure": "a calculated one from the Alexandria database"}, "ground_state": {"method": "r²SCAN+U+rVV10", "program": "dft", "energy_above_hull_meV_per_atom": 37}, "notes_on_the_results": {"notes": ["By their coarse meshes of k-points, the list's energies can be several meV off.", "Spins are parallel out to 3.73 Å, and opposed in half of the Mn–Mn pairs at 3.87 Å and in all at 4.92 Å. The pairs that Cl bridges at over 140° are Mn–Cl–Mn at 4.92 Å (146°) and 5.29 Å (165°), all opposed.", "This is the lowest state found from 13 collinear starts. The list's distances and energies, per Mn, are from rougher runs with fewer k-points, on the structure relaxed from parallel spins. With the full k-points, and relaxed only where that promised a gain, this state lies 13.4 meV per Mn below parallel spins. Relaxing this order promised next to no gain, so its structure is the one to which the parallel start relaxed. The list leaves out further states, from −4.1 up."]}}